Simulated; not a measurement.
{"formula": "Nb2RhZn", "space_group": "P4/mmm", "property": "orbital make-up of the electronic states", "method": {"name": "r²SCAN, with Löwdin's projections of the states", "program": "our DFT code", "known_error": "In our tests on 61 crystals, our DFT code and VASP agreed within 0.05 eV on a centre and 1 point on a share nine times in ten, but another choice of orbitals often changes a share by 10 to 60% of itself, and typically moves a centre by 0.1 eV, or by 0.3 for an early metal's d and 0.7 for a metal's p."}, "notes": ["Our DFT code projects the states on free atoms' orbitals, made orthogonal by Löwdin's method, and our own script averages over energy, so counts and shares are approximate.", "A shell's centre is the mean energy of the middle 80% of its filled states, over all its element's atoms, and its marks are the means around their 10% and 90% points. Its count includes its share of the bonds, so a formally empty shell has one too.", "In our tests against measurement (in arXiv:1505.05245 and arXiv:2007.11150), r²SCAN put the d states of Zn and Cd 1.6 to 3.2 eV too high.", "Energies are from the Fermi level, and states are counted down to −12 eV, or −17 for Nb 4d and Zn 3d. A shell may have gaps between its marks, so its centre is a mean and needn't be a level. Weight in a distant band can pull a mark far out, and the centre too.", "Densities of states are of both spins, and are converged to about 5%, except beside narrow peaks and in dips. Those at the Fermi level are averaged over about 0.1 eV, so beside a steep edge they take in its tail.", "The rest of the states lies in shells that aren't named, such as most elements' outer s, or in no orbital, as between the atoms. Most metals' empty p shells aren't projected on, so their neighbours' counts and shares take in part of that weight."], "structure": {"cell": {"a": 3.93, "c": 4.05}, "sites": [["Nb", "2e", 0, 0.5, 0.5], ["Rh", "1a", 0, 0, 0], ["Zn", "1c", 0.5, 0.5, 0]], "relaxed_in": "r²SCAN", "starting_structure": "a calculated one from the Alexandria database"}, "values": {"filled_shells": {"Nb 4d": {"electrons_per_atom": 4.4, "centre_eV": -2.33, "lower_mark_eV": -4.9, "upper_mark_eV": -0.5}, "Rh 4d": {"electrons_per_atom": 8.3, "centre_eV": -3.03, "lower_mark_eV": -4.5, "upper_mark_eV": -1.2}, "Zn 3d": {"electrons_per_atom": 9.9, "centre_eV": -7.44, "lower_mark_eV": -7.5, "upper_mark_eV": -7.2}}, "states_at_the_fermi_level_per_eV_per_atom": 0.7, "mean_states_per_eV_per_atom_in_ranges_from_the_fermi_level": {"−1.5 to 0 eV": 0.82, "−0.3 to 0 eV": 0.62, "0 to 0.3 eV": 0.74, "0 to 1.5 eV": 0.7}, "shares_at_the_fermi_level_percent": {"Nb 4d": 62, "Rh 4d": 24, "Zn 3d": 1, "the rest": 13}, "states_at_the_fermi_level_per_eV_per_atom_of_its_element": {"Nb 4d": 0.88, "Rh 4d": 0.68, "Zn 3d": 0.024}}, "ground_state": {"method": "r²SCAN", "program": "our DFT code", "energy_above_hull_meV_per_atom": 92, "magnetic_order": "none"}, "notes_on_the_results": {"notes": ["Within 1.5 eV of the Fermi level the density of states, per eV and atom and averaged over about 0.1 eV, is highest (1.00) at −1.45 eV. Within 1.5 eV of the Fermi level it is lowest (0.37) at the upper end of that range."]}, "run_times": {"this_property": ["Our DFT code, r²SCAN single point with density of states (4 atoms, 9×9×9 k-mesh, 4,624-point k-mesh for the density of states): 32 s on 4 vCPUs (Intel Xeon)."]}}